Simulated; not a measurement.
{"formula": "Ca3Ga2Ge4O14", "space_group": "C2", "property": "infrared spectrum", "method": {"name": "r²SCAN, from the harmonic vibrations at Γ and the Born charges", "program": "dft", "known_error": "In our tests of r²SCAN on 200 measured infrared and Raman lines of 41 crystals, half of the frequencies were within 1.6% and nine in ten within 7%, soft ones worst, but no intensity was compared with a measurement."}, "notes": ["By symmetry, the optical modes are 32A + 34B, seen in both Raman and infrared spectra.", "Only a few kinds of bond are examined in naming a mode's motion, so it may also stretch others.", "The lines are at their harmonic, transverse frequencies. Stability away from Γ wasn't calculated. Intensities are areas, averaged over directions and for a mole of the formula as it's written. A relative one has the largest as 100. Brackets give the direction of the field that is absorbed. Only the main shares of the kinetic energy are given.", "The remaining notes are on the crystal's structure and ground state.", "The gap in r²SCAN is typically 20 to 30% too narrow, by our tests."], "caution": "Some of these results are doubtful; see the notes after them.", "values": {"infrared_active_lines": 66, "strongest_line_cm-1": 655, "its_intensity_km_per_mol": 911, "total_intensity_km_per_mol": 13956, "highest_polar_longitudinal_frequency_cm-1": 854, "lines": [{"frequency_cm-1": 35, "symmetry": "B (⊥ b)", "relative_intensity": 24, "raman_active": true, "kinetic_energy": "O 75%, Ca 22%"}, {"frequency_cm-1": 90, "symmetry": "A (∥ b)", "relative_intensity": 1, "raman_active": true, "kinetic_energy": "Ga 50%, Ge 25%, O 18%"}, {"frequency_cm-1": 95, "symmetry": "B (⊥ b)", "relative_intensity": 31, "raman_active": true, "kinetic_energy": "O 55%, Ge 20%, Ga 20%"}, {"frequency_cm-1": 105, "symmetry": "B (⊥ b)", "relative_intensity": 2, "raman_active": true, "kinetic_energy": "Ge 51%, Ga 24%, O 23%"}, {"frequency_cm-1": 117, "symmetry": "B (⊥ b)", "relative_intensity": 31, "raman_active": true, "kinetic_energy": "Ca 49%, O 28%, Ge 19%"}, {"frequency_cm-1": 122, "symmetry": "A (∥ b)", "relative_intensity": 33, "raman_active": true, "kinetic_energy": "Ca 67%, Ge 17%"}, {"frequency_cm-1": 135, "symmetry": "B (⊥ b)", "relative_intensity": 0, "raman_active": true, "kinetic_energy": "Ca 30%, O 24%, Ge 24%"}, {"frequency_cm-1": 142, "symmetry": "A (∥ b)", "relative_intensity": 2, "raman_active": true, "kinetic_energy": "Ge 43%, O 35%, Ca 17%"}, {"frequency_cm-1": 143, "symmetry": "B (⊥ b)", "relative_intensity": 4, "raman_active": true, "kinetic_energy": "O 33%, Ge 31%, Ca 30%"}, {"frequency_cm-1": 154, "symmetry": "A (∥ b)", "relative_intensity": 11, "raman_active": true, "kinetic_energy": "O 35%, Ca 33%, Ga 16%"}, {"frequency_cm-1": 160, "symmetry": "A (∥ b)", "relative_intensity": 3, "raman_active": true, "kinetic_energy": "Ge 49%, O 36%"}, {"frequency_cm-1": 165, "symmetry": "B (⊥ b)", "relative_intensity": 13, "raman_active": true, "kinetic_energy": "Ca 49%, O 24%, Ga 17%"}, {"frequency_cm-1": 169, "symmetry": "B (⊥ b)", "relative_intensity": 5, "raman_active": true, "kinetic_energy": "Ge 36%, Ca 26%, O 25%"}, {"frequency_cm-1": 172, "symmetry": "A (∥ b)", "relative_intensity": 2, "raman_active": true, "kinetic_energy": "O 41%, Ge 31%, Ca 23%"}, {"frequency_cm-1": 184, "symmetry": "A (∥ b)", "relative_intensity": 0, "raman_active": true, "kinetic_energy": "Ge 28%, O 26%, Ca 23%"}, {"frequency_cm-1": 185, "symmetry": "B (⊥ b)", "relative_intensity": 14, "raman_active": true, "kinetic_energy": "O 46%, Ge 30%, Ga 20%"}, {"frequency_cm-1": 213, "symmetry": "B (⊥ b)", "relative_intensity": 5, "raman_active": true, "kinetic_energy": "Ca 41%, O 39%"}, {"frequency_cm-1": 219, "symmetry": "A (∥ b)", "relative_intensity": 7, "raman_active": true, "kinetic_energy": "O 54%, Ca 28%"}, {"frequency_cm-1": 220, "symmetry": "B (⊥ b)", "relative_intensity": 49, "raman_active": true, "kinetic_energy": "Ca 59%, O 26%"}, {"frequency_cm-1": 220, "symmetry": "A (∥ b)", "relative_intensity": 35, "raman_active": true, "kinetic_energy": "Ca 56%, O 25%"}, {"frequency_cm-1": 230, "symmetry": "A (∥ b)", "relative_intensity": 0, "raman_active": true, "kinetic_energy": "O 47%, Ca 41%"}, {"frequency_cm-1": 236, "symmetry": "B (⊥ b)", "relative_intensity": 8, "raman_active": true, "kinetic_energy": "Ca 51%, Ge 25%, O 15%"}, {"frequency_cm-1": 241, "symmetry": "A (∥ b)", "relative_intensity": 0, "raman_active": true, "kinetic_energy": "O 42%, Ca 33%, Ga 23%"}, {"frequency_cm-1": 244, "symmetry": "B (⊥ b)", "relative_intensity": 25, "raman_active": true, "kinetic_energy": "O 61%, Ga 27%"}, {"frequency_cm-1": 251, "symmetry": "B (⊥ b)", "relative_intensity": 0, "raman_active": true, "kinetic_energy": "O 48%, Ge 25%, Ca 16%"}, {"frequency_cm-1": 253, "symmetry": "A (∥ b)", "relative_intensity": 24, "raman_active": true, "kinetic_energy": "Ga 47%, O 45%"}, {"frequency_cm-1": 261, "symmetry": "A (∥ b)", "relative_intensity": 17, "raman_active": true, "kinetic_energy": "O 81%"}, {"frequency_cm-1": 282, "symmetry": "B (⊥ b)", "relative_intensity": 24, "raman_active": true, "kinetic_energy": "O 51%, Ca 27%, Ge 21%"}, {"frequency_cm-1": 285, "symmetry": "A (∥ b)", "relative_intensity": 9, "raman_active": true, "kinetic_energy": "O 59%, Ga 22%"}, {"frequency_cm-1": 293, "symmetry": "B (⊥ b)", "relative_intensity": 2, "raman_active": true, "kinetic_energy": "O 45%, Ca 26%, Ga 15%"}, {"frequency_cm-1": 306, "symmetry": "A (∥ b)", "relative_intensity": 50, "raman_active": true, "kinetic_energy": "O 56%, Ge 41%"}, {"frequency_cm-1": 312, "symmetry": "B (⊥ b)", "relative_intensity": 54, "raman_active": true, "kinetic_energy": "O 59%, Ge 34%"}, {"frequency_cm-1": 313, "symmetry": "B (⊥ b)", "relative_intensity": 12, "raman_active": true, "kinetic_energy": "O 67%, Ge 21%"}, {"frequency_cm-1": 323, "symmetry": "A (∥ b)", "relative_intensity": 18, "raman_active": true, "kinetic_energy": "O 78%"}, {"frequency_cm-1": 335, "symmetry": "B (⊥ b)", "relative_intensity": 24, "raman_active": true, "kinetic_energy": "O 55%, Ge 29%"}, {"frequency_cm-1": 339, "symmetry": "A (∥ b)", "relative_intensity": 8, "raman_active": true, "kinetic_energy": "O 63%, Ge 15%"}, {"frequency_cm-1": 360, "symmetry": "B (⊥ b)", "relative_intensity": 37, "raman_active": true, "kinetic_energy": "O 49%, Ge 38%"}, {"frequency_cm-1": 368, "symmetry": "A (∥ b)", "relative_intensity": 0, "raman_active": true, "kinetic_energy": "O 76%"}, {"frequency_cm-1": 372, "symmetry": "B (⊥ b)", "relative_intensity": 42, "raman_active": true, "kinetic_energy": "O 69%, Ge 24%"}, {"frequency_cm-1": 380, "symmetry": "A (∥ b)", "relative_intensity": 15, "raman_active": true, "kinetic_energy": "O 88%"}, {"frequency_cm-1": 427, "symmetry": "A (∥ b)", "relative_intensity": 27, "raman_active": true, "kinetic_energy": "O 87%"}, {"frequency_cm-1": 451, "symmetry": "B (⊥ b)", "relative_intensity": 3, "raman_active": true, "kinetic_energy": "O 92%"}, {"frequency_cm-1": 487, "symmetry": "B (⊥ b)", "relative_intensity": 56, "raman_active": true, "kinetic_energy": "O 84%"}, {"frequency_cm-1": 490, "symmetry": "A (∥ b)", "relative_intensity": 3, "raman_active": true, "kinetic_energy": "O 79%"}, {"frequency_cm-1": 514, "symmetry": "B (⊥ b)", "relative_intensity": 46, "raman_active": true, "kinetic_energy": "O 84%"}, {"frequency_cm-1": 517, "symmetry": "A (∥ b)", "relative_intensity": 38, "raman_active": true, "kinetic_energy": "O 87%"}, {"frequency_cm-1": 530, "symmetry": "B (⊥ b)", "relative_intensity": 5, "raman_active": true, "kinetic_energy": "O 84%"}, {"frequency_cm-1": 542, "symmetry": "A (∥ b)", "relative_intensity": 3, "raman_active": true, "kinetic_energy": "O 83%"}, {"frequency_cm-1": 559, "symmetry": "B (⊥ b)", "relative_intensity": 59, "raman_active": true, "kinetic_energy": "O 78%, Ge 21%", "motion": "stretches Ge–O"}, {"frequency_cm-1": 563, "symmetry": "A (∥ b)", "relative_intensity": 25, "raman_active": true, "kinetic_energy": "O 82%, Ge 15%", "motion": "stretches Ge–O"}, {"frequency_cm-1": 602, "symmetry": "B (⊥ b)", "relative_intensity": 51, "raman_active": true, "kinetic_energy": "O 80%", "motion": "stretches Ge–O"}, {"frequency_cm-1": 608, "symmetry": "A (∥ b)", "relative_intensity": 0, "raman_active": true, "kinetic_energy": "O 98%"}, {"frequency_cm-1": 643, "symmetry": "B (⊥ b)", "relative_intensity": 76, "raman_active": true, "kinetic_energy": "O 91%"}, {"frequency_cm-1": 655, "symmetry": "B (⊥ b)", "relative_intensity": 100, "raman_active": true, "kinetic_energy": "O 87%"}, {"frequency_cm-1": 657, "symmetry": "A (∥ b)", "relative_intensity": 82, "raman_active": true, "kinetic_energy": "O 91%"}, {"frequency_cm-1": 730, "symmetry": "A (∥ b)", "relative_intensity": 37, "raman_active": true, "kinetic_energy": "O 89%", "motion": "stretches Ge–O"}, {"frequency_cm-1": 737, "symmetry": "B (⊥ b)", "relative_intensity": 86, "raman_active": true, "kinetic_energy": "O 90%", "motion": "stretches Ge–O"}, {"frequency_cm-1": 763, "symmetry": "A (∥ b)", "relative_intensity": 17, "raman_active": true, "kinetic_energy": "O 91%", "motion": "stretches Ge–O"}, {"frequency_cm-1": 768, "symmetry": "A (∥ b)", "relative_intensity": 40, "raman_active": true, "kinetic_energy": "O 92%", "motion": "stretches Ge–O"}, {"frequency_cm-1": 797, "symmetry": "B (⊥ b)", "relative_intensity": 40, "raman_active": true, "kinetic_energy": "O 88%", "motion": "stretches Ge–O"}, {"frequency_cm-1": 798, "symmetry": "B (⊥ b)", "relative_intensity": 38, "raman_active": true, "kinetic_energy": "O 88%", "motion": "stretches Ge–O"}, {"frequency_cm-1": 799, "symmetry": "A (∥ b)", "relative_intensity": 0, "raman_active": true, "kinetic_energy": "O 90%", "motion": "stretches Ge–O"}, {"frequency_cm-1": 809, "symmetry": "B (⊥ b)", "relative_intensity": 45, "raman_active": true, "kinetic_energy": "O 83%, Ge 16%", "motion": "stretches Ge–O"}, {"frequency_cm-1": 814, "symmetry": "A (∥ b)", "relative_intensity": 6, "raman_active": true, "kinetic_energy": "O 90%", "motion": "stretches Ge–O"}, {"frequency_cm-1": 837, "symmetry": "B (⊥ b)", "relative_intensity": 1, "raman_active": true, "kinetic_energy": "O 91%", "motion": "stretches Ge–O"}, {"frequency_cm-1": 849, "symmetry": "A (∥ b)", "relative_intensity": 4, "raman_active": true, "kinetic_energy": "O 93%", "motion": "stretches Ge–O"}]}, "structure": {"cell": {"a": 13.868, "b": 8.166, "c": 4.97, "beta": 91.39}, "sites": [["Ca", "2a", 0, 0, 0], ["Ca", "4c", 0.2137, 0.3821, 0.9998], ["Ga", "4c", 0.1141, 0.7143, 0.4829], ["Ge", "2a", 0, 0.5912, 0], ["Ge", "2b", 0, 0.345, 0.5], ["Ge", "4c", 0.1688, 0.0919, 0.4663], ["O", "4c", 0.0351, 0.7608, 0.7634], ["O", "4c", 0.0681, 0.4384, 0.7556], ["O", "4c", 0.0713, 0.2045, 0.3127], ["O", "4c", 0.1095, 0.5579, 0.2168], ["O", "4c", 0.1539, 0.9033, 0.2997], ["O", "4c", 0.1651, 0.089, 0.8101], ["O", "4c", 0.2308, 0.6812, 0.6817]], "relaxed_in": "r²SCAN", "starting_structure": "a calculated one from the Materials Project"}, "ground_state": {"method": "r²SCAN", "program": "dft", "energy_above_hull_meV_per_atom": 31, "magnetic_order": "none"}, "notes_on_the_results": {"notes": ["The second strongest line, at 737 cm⁻¹, is 86% as strong as the strongest, so a small error could make them change places.", "The Born charges, as means over directions and each element's atoms, are 2.50 for Ca, 2.96 for Ga, 3.38 for Ge and −1.92 for O. A line's dipole needn't follow from the mean Born charges, since their principal values run from 2.91 to 4.80 for Ge and from −2.81 to −1.35 for O.", "The polar mode at 35 cm⁻¹ is so soft that a small error in the forces would move it far."]}, "run_times": {"this_property": ["r²SCAN DFPT Γ-point phonons, permittivity and Born charges with their ground state (23 atoms, 36 k-points, further k-points of its own for the field's response): 66 s on 16 vCPUs (AMD EPYC)."]}}